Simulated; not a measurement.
{"formula": "Y2CoPdGe4", "space_group": "Amm2", "property": "Bader charges", "method": {"name": "r²SCAN, with Bader's analysis of the density", "program": "our DFT code", "known_error": "In our tests on over 100 crystals, our DFT code's and VASP's mean charges of an element differed by 0.01 e in the median, and by about 0.3 e at most, in perchlorates, where our DFT code's match a calculation with all the electrons."}, "notes": ["Sites are numbered by element in the order of the structure's list, and are given only where an element's atoms differ by 0.05 e or more.", "A Bader charge is not an oxidation state: in a salt it's usually smaller, and in an alloy it also counts how the atoms share the space.", "Our own script averages the atoms' charges, and gives any maximum of the density on a bond between two like atoms of a non-metal or metalloid to those atoms.", "Electrons between the atoms, as in an electride, count as an atom's unless the density has a maximum there.", "The remaining notes are on the crystal's structure and ground state.", "r²SCAN puts the magnetic metals Cr, Fe and Co too low in energy beside many of their compounds, so one that has been made can seem unstable, most of all where that element is among its competing phases."], "values": {"mean_charges_e": {"Y": 1.73, "Co": -0.53, "Pd": -1.01, "Ge": -0.48}, "charges_of_unlike_sites_e": {"Ge1": -0.15, "Ge2": -0.79, "Ge3": -0.8, "Ge4": -0.17}, "mean_basin_volumes_Å3": {"Y": 16.0, "Co": 14.3, "Pd": 20.5, "Ge": 20.2}}, "structure": {"cell": {"a": 4.249, "b": 4.144, "c": 16.777}, "sites": [["Y", "2a", 0, 0, 0], ["Y", "2b", 0.5, 0, 0.2137], ["Co", "2a", 0, 0, 0.7874], ["Pd", "2b", 0.5, 0, 0.4307], ["Ge", "2a", 0, 0, 0.3511], ["Ge", "2a", 0, 0, 0.6525], ["Ge", "2b", 0.5, 0, 0.5737], ["Ge", "2b", 0.5, 0, 0.847]], "relaxed_in": "r²SCAN", "starting_structure": "a calculated one from the Open Quantum Materials Database"}, "ground_state": {"method": "r²SCAN", "program": "our DFT code", "energy_above_hull_meV_per_atom": 30, "magnetic_order": "none"}, "run_times": {"this_property": ["Our DFT code, r²SCAN single point with Bader charges (8 atoms, 576 k-points): 58 s on 4 vCPUs (AMD EPYC)."]}}